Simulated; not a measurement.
{"formula": "ScTaFe2", "space_group": "P4/mmm", "property": "Bader charges", "method": {"name": "r²SCAN, with Bader's analysis of the density", "program": "our DFT code", "known_error": "In our tests on over 100 crystals, our DFT code's and VASP's mean charges of an element differed by 0.01 e in the median, and by about 0.3 e at most, in perchlorates, where our DFT code's match a calculation with all the electrons."}, "notes": ["A Bader charge is not an oxidation state: in a salt it's usually smaller, and in an alloy it also counts how the atoms share the space.", "Our own script averages the atoms' charges, and gives any maximum of the density on a bond between two like atoms of a non-metal or metalloid to those atoms.", "Electrons between the atoms, as in an electride, count as an atom's unless the density has a maximum there.", "The values leave out spin–orbit coupling.", "The remaining notes are on the crystal's structure and ground state.", "r²SCAN puts the magnetic metals Cr, Fe and Co too low in energy beside many of their compounds, so one that has been made can seem unstable, most of all where that element is among its competing phases.", "r²SCAN can give a metal moments that are too large, or that the real one lacks, and can choose the wrong order."], "values": {"mean_charges_e": {"Sc": 1.42, "Ta": 0.87, "Fe": -1.14}, "mean_basin_volumes_Å3": {"Sc": 10.5, "Ta": 14.5, "Fe": 16.8}}, "structure": {"cell": {"a": 3.073, "c": 6.199}, "sites": [["Sc", "1a", 0, 0, 0], ["Ta", "1b", 0, 0, 0.5], ["Fe", "2h", 0.5, 0.5, 0.2703]], "relaxed_in": "r²SCAN", "starting_structure": "a calculated one from the Alexandria database"}, "ground_state": {"method": "r²SCAN", "program": "our DFT code", "energy_above_hull_meV_per_atom": 103, "magnetic_order": "antiferromagnetic"}, "run_times": {"this_property": ["Our DFT code, r²SCAN single point with Bader charges (4 atoms, 3,584 k-points, spin-polarised): 2.5 min on 4 vCPUs (AMD EPYC)."]}}